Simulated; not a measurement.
{"formula": "GdYb2VO6", "space_group": "C2/m", "property": "band gap", "method": {"name": "HSE06, without phonons or spin–orbit coupling", "program": "dft", "known_error": "In our tests on 44 magnetic insulators of 3d metals, HSE06 missed the measured gap, mostly an edge of absorption, by 0.7 eV on average, and was usually too wide."}, "notes": ["The least direct gap is taken within one spin.", "HSE06's band edges were sought on its k-mesh, at points where the ground state's bands lie at or near their edges, and where its own levels pointed to a narrower gap. So a place that symmetry doesn't fix is usually taken from those bands, and is only rough.", "HSE06 can hold up moments and open a false gap in a compound that is really a metal, as many with one d electron or a mixed valence are.", "HSE06 with spin–orbit coupling isn't set up here for magnets.", "Spin–orbit coupling, which is left out, splits a partly filled f shell, and may change this gap markedly.", "Coordinates of k are in the reciprocal axes of the conventional cell.", "The remaining notes are on the crystal's structure and ground state.", "r²SCAN binds trivalent Yb too weakly, by about 0.6 eV for each Yb atom beyond its usual error, and divalent YbCl₂ by 0.4, in our tests against measurement. It also puts Yb's filled 4f levels too high, which narrows the gap of a compound of divalent Yb or closes it.", "r²SCAN+U can choose the wrong magnetic order, or give one to a crystal that really has none."], "caution": "Some of these results are doubtful; see the notes after them.", "structure": {"cell": {"a": 9.592, "b": 5.685, "c": 5.606, "beta": 123.25}, "sites": [["Gd", "2a", 0, 0, 0], ["Yb", "4i", 0.2465, 0, 0.7084], ["V", "2d", 0, 0.5, 0.5], ["O", "4i", 0.2805, 0, 0.1472], ["O", "8j", 0.0781, 0.2613, 0.3477]], "relaxed_in": "r²SCAN+U (U = 1 eV on V)", "starting_structure": "a calculated one from the Alexandria database"}, "values": {"band_gap_eV": 0.64, "gap_type": "indirect", "valence_top_at": "zone-boundary point k = (0, 0, 0.5)", "conduction_bottom_at": "near k = (0.4, 0.4, 0.2)", "least_direct_gap_eV": 0.68, "least_direct_gap_at": "zone-boundary point k = (0, 0, 0.5)", "band_gap_with_spin_orbit_eV": null, "sizes_of_the_largest_moments_within_atomic_spheres_μB": {"Gd": 6.84, "V": 1.43, "Yb": 0.94}}, "ground_state": {"method": "r²SCAN+U", "program": "dft", "energy_above_hull_meV_per_atom": 158, "band_gap_eV": 0.0, "band_gap_with_spin_orbit_eV": 0.0, "magnetic_order": "ferrimagnetic", "kind_of_order_is_decided_in_this_method": false}, "notes_on_the_results": {"notes": ["Both edges belong to the majority spin.", "HSE06's state is the lower of two that were found with the d or f orbitals filled differently, by 3 meV per atom.", "The structure was relaxed as a metal's, since r²SCAN+U leaves it no gap.", "The remaining notes are on the crystal's structure and ground state.", "The magnetic order is undecided, since the lowest states are too close to rank with confidence.", "Against the structure on which the magnetic orders were first compared, the lowest one's relaxation strains the crystal by up to 1.8% and shifts atoms by up to 0.06 Å.", "The crystal comes out as a metal with its U, which suits insulators: a U favours moments, and an order of charges or orbitals that would open a gap can be missed."]}, "run_times": {"this_property": ["HSE06 single point with band energies, 3 runs (10 atoms, 5×5×5 k-mesh, spin-polarised): from 20 min to 27 min (both of those: bands at 13 k-points) on 16 vCPUs, summing to 67 min.", "PBEsol+U single point, 6 runs (10 atoms, 3×3×3 k-mesh, spin-polarised): 11 to 38 s each on 4 vCPUs, summing to 2.1 min.", "PBEsol+U search for the lowest filling of the orbitals (10 atoms, 3×3×3 k-mesh, spin-polarised, light settings): 64 s on 4 vCPUs (AMD EPYC).", "Together these used 18 vCPU-hours."]}}